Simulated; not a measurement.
{"material": "amorphous Al₀.₉Hf₀.₁O₁.₅₅ on monolayer MoS₂", "family": "amorphous insulators on monolayer channels", "design": {"channel": "MoS2", "host": "Al", "guest": "Hf", "share": 0.1, "nitrogen": 0}, "what": "one periodic stack of amorphous Al₀.₉Hf₀.₁O₁.₅₅ and monolayer MoS₂, with two interfaces", "formula": "Al46Hf5Mo12H8O83S24", "method": "A stack is periodic, with one perfect trigonal prismatic sheet of 12 formula units between the two faces of a film of the insulator. The film was melted and quenched alone by the learned potential PET-MAD, with every mass set to 25 u, and four hydrogens on each face, which extra anions balance (two H₂O in an oxide). Restraints kept it within 21 Å, the anions apart, and each hydrogen on an anion near its face. That potential, with D3's dispersion, laid the sheet on the film and set the stack's height. Then r²SCAN+rVV10 relaxed its atoms for up to about eight steps at Γ, and r²SCAN at one other k-point lined up the sheet and the film's middle by the potentials at their atoms. The insulator's edges are medians over 6 cells of the glass alone, which PET-MAD quenched and r²SCAN relaxed. They are from PBE0 with 1/ε∞ of exact exchange, in one snapshot of PET-MAD's zero-point and 300 K vibrations. The sheet is cut from the 2H crystal, as r²SCAN+rVV10 relaxes that. Its edges are the free sheet's in HSE06, each moved as spin–orbit coupling moves r²SCAN's. The code is our DFT code, but for the crystal, the spin–orbit shifts and the glass's ε∞, which are VASP's.", "check_against_measurements": {"summary": "This method failed its check, against 20 barriers for holes by photoemission on MoS₂ and WS₂ of one or more layers. A change of insulator was 1.31 eV off (root mean square), where 0.5 was allowed and predicting no change gives 1.28. The values were 1.0 eV off, and the worst, one each of TiO₂ and ZnO, 2.5 eV. Three changes of channel on silica were 0.95 eV off, against 0.57. Six conduction edges by internal photoemission were from 0.4 eV too low to 1.4 eV too high. These figures are from before hydrogen was tethered to the anions in the melt. The channel's gap, which the barrier for electrons subtracts, is unchecked, as are the density, the permittivity and the bonds.", "properties": {}}, "caveats": ["The barriers rest on the dipoles of the film's faces, which the potential and the assumed amount of hydrogen set, and the standard errors leave that out. The potential feels no long-range field, and nothing keeps a film unpolarised. So a stack's barriers are for the film's middle, between faces whose own can differ by 2 eV. An insulator that is grown on a sheet may meet it quite differently, and its screening of the sheet's gap isn't included.", "A stack has a gap if r²SCAN gives it over 0.3 eV at its one k-point. The others are averaged in, and the mean is unsound if they are the majority.", "By our own rule, a cell is partly crystallised if its cations' strongest Bragg peak is over half a perfect crystal's. Glassy ones have 0.15 to 0.4 of it, and some lie between.", "The hybrid's gaps of these glasses can miss those of real films by about 2 eV either way. Silica's is 9.9 eV against a measured 8.9 (Afanas'ev and Stesmans, 2000).", "The quick quench leaves defects in some films, such as molecules of water, or silicon with under four anions."], "against_photoemission": "This very pair wasn't compared. In the check's Al₂O₃ on monolayer MoS₂, the insulator's conduction edge over the channel's valence edge is 0.31 eV above one group's measured value, and the barrier for holes is 0.61 eV below one group's measured value. In the check's Al₂O₃ on multilayer MoS₂, the barrier for holes is within 0.1 eV of the median of 2 series of measurements (whose values span 0.0 eV). This design may miss by another amount.", "this_stack": {"electron_barrier_ev": 2.104, "hole_barrier_ev": 2.914, "r2scan_gap_at_one_k_point_ev": 2.111}, "mean_of_all_stacks": {"electron_barrier_ev": 2.239, "hole_barrier_ev": 2.779, "percent_with_a_gap": 100.0}, "partly_crystallised": false, "strongest_bragg_peak_of_the_cations": 0.281, "closest_pair_across_without_hydrogen": {"atoms": "S–O", "angstrom": 3.07}, "hydrogens_on_no_anion": 0, "oxygens_with_two_or_more_hydrogens": 1, "quench_ps": 13.8, "structure_from_learned_potential": {"lattice_angstrom": [[11.0, 0.0, 0.0], [-5.5, 9.526, 0.0], [0.0, 0.0, 25.81]], "sites_fractional": [["Mo", 0.1735, 0.6704, 0.0502], ["S", 0.8407, 0.337, 0.9907], ["S", 0.8421, 0.3386, 0.1112], ["Mo", 0.3406, 0.0035, 0.0509], ["S", 0.0065, 0.6708, 0.9901], ["S", 0.0077, 0.6717, 0.1105], ["Mo", 0.1744, 0.1713, 0.0504], ["S", 0.8417, 0.8383, 0.9899], ["S", 0.8412, 0.8379, 0.1107], ["Mo", 0.3422, 0.5049, 0.0498], ["S", 0.008, 0.1713, 0.9904], ["S", 0.0082, 0.1714, 0.1108], ["Mo", 0.5088, 0.8371, 0.05], ["S", 0.1737, 0.5036, 0.99], ["S", 0.1757, 0.5054, 0.1102], ["Mo", 0.5081, 0.3381, 0.0506], ["S", 0.1748, 0.0048, 0.9903], ["S", 0.1737, 0.0046, 0.1108], ["Mo", 0.6749, 0.6714, 0.05], ["S", 0.3417, 0.3374, 0.9899], ["S", 0.3413, 0.3387, 0.1104], ["Mo", 0.8416, 0.0043, 0.0505], ["S", 0.5089, 0.6714, 0.9893], ["S", 0.5086, 0.6715, 0.11], ["Mo", 0.676, 0.1704, 0.0514], ["S", 0.3406, 0.8362, 0.9906], ["S", 0.3415, 0.8369, 0.11], ["Mo", 0.841, 0.5039, 0.0506], ["S", 0.5097, 0.1706, 0.992], ["S", 0.5078, 0.171, 0.1112], ["Mo", 0.0074, 0.838, 0.0503], ["S", 0.6747, 0.504, 0.9901], ["S", 0.6747, 0.5053, 0.1107], ["Mo", 0.0075, 0.3373, 0.0507], ["S", 0.6755, 0.0051, 0.9904], ["S", 0.6746, 0.0028, 0.1109], ["O", 0.6855, 0.686, 0.5957], ["O", 0.9356, 0.9274, 0.7363], ["O", 0.7294, 0.8878, 0.6622], ["O", 0.2392, 0.9892, 0.4936], ["O", 0.7495, 0.5543, 0.5031], ["Al", 0.6451, 0.171, 0.5584], ["O", 0.2045, 0.5401, 0.7831], ["O", 0.9882, 0.9853, 0.3311], ["O", 0.6792, 0.0782, 0.7096], ["O", 0.6236, 0.1863, 0.3136], ["Al", 0.6073, 0.0149, 0.3253], ["Al", 0.0487, 0.4238, 0.7403], ["Al", 0.5643, 0.1004, 0.4353], ["Al", 0.3244, 0.4758, 0.7859], ["Al", 0.8744, 0.6054, 0.7287], ["Al", 0.5768, 0.7257, 0.8295], ["O", 0.5746, 0.1218, 0.8027], ["Al", 0.6269, 0.696, 0.3899], ["O", 0.3019, 0.8111, 0.2247], ["Al", 0.2787, 0.8483, 0.7023], ["O", 0.107, 0.4188, 0.2332], ["O", 0.9512, 0.5053, 0.7351], ["Al", 0.3774, 0.698, 0.5448], ["O", 0.2857, 0.6234, 0.4864], ["O", 0.4924, 0.2797, 0.8876], ["O", 0.7792, 0.8517, 0.4126], ["Al", 0.6334, 0.535, 0.555], ["Al", 0.3592, 0.7334, 0.4277], ["Al", 0.3617, 0.2363, 0.7525], ["O", 0.9977, 0.467, 0.3292], ["Al", 0.0899, 0.2009, 0.4707], ["Al", 0.4999, 0.4241, 0.8598], ["Al", 0.973, 0.952, 0.4084], ["O", 0.6747, 0.0549, 0.5987], ["O", 0.0131, 0.0019, 0.4768], ["O", 0.6051, 0.6029, 0.8627], ["O", 0.5331, 0.1082, 0.5052], ["O", 0.3062, 0.3262, 0.2319], ["O", 0.4747, 0.6285, 0.2243], ["Al", 0.3046, 0.7199, 0.8073], ["Al", 0.6208, 0.5425, 0.7627], ["O", 0.5317, 0.1709, 0.6086], ["Al", 0.0563, 0.6379, 0.3595], ["Al", 0.9834, 0.1484, 0.3374], ["O", 0.0341, 0.7687, 0.5555], ["O", 0.3835, 0.8393, 0.7561], ["O", 0.5556, 0.7936, 0.5407], ["O", 0.9402, 0.6621, 0.3974], ["O", 0.6462, 0.0273, 0.3942], ["Al", 0.2719, 0.0919, 0.4355], ["Al", 0.0638, 0.9088, 0.6974], ["O", 0.2683, 0.3303, 0.7468], ["O", 0.7486, 0.5038, 0.6001], ["Al", 0.1194, 0.5203, 0.4582], ["O", 0.4572, 0.3201, 0.3223], ["O", 0.5122, 0.3751, 0.7921], ["O", 0.1856, 0.0988, 0.7012], ["Al", 0.166, 0.7722, 0.6018], ["O", 0.7863, 0.0986, 0.4866], ["O", 0.8058, 0.3202, 0.5422], ["Al", 0.2973, 0.384, 0.5714], ["O", 0.3173, 0.8242, 0.5589], ["O", 0.3145, 0.0972, 0.8017], ["O", 0.6914, 0.537, 0.7019], ["O", 0.2678, 0.0902, 0.3032], ["Al", 0.7606, 0.6339, 0.645], ["Al", 0.303, 0.8033, 0.291], ["O", 0.3022, 0.636, 0.3053], ["O", 0.988, 0.239, 0.7434], ["Al", 0.4961, 0.6904, 0.2866], ["O", 0.7378, 0.2887, 0.4336], ["Al", 0.6038, 0.4742, 0.3409], ["O", 0.0664, 0.5745, 0.5957], ["O", 0.4243, 0.0056, 0.8879], ["O", 0.2503, 0.2851, 0.6306], ["O", 0.8472, 0.1802, 0.321], ["Al", 0.3674, 0.9481, 0.5077], ["Al", 0.1678, 0.9207, 0.8072], ["O", 0.3005, 0.5464, 0.5864], ["O", 0.0394, 0.3375, 0.4612], ["O", 0.9606, 0.5105, 0.4776], ["O", 0.4386, 0.1381, 0.404], ["O", 0.9894, 0.1376, 0.6536], ["O", 0.4132, 0.9014, 0.4494], ["O", 0.5942, 0.6265, 0.3235], ["O", 0.1346, 0.7825, 0.3153], ["O", 0.9303, 0.7301, 0.6744], ["O", 0.1411, 0.4281, 0.6818], ["Hf", 0.3372, 0.1393, 0.6417], ["O", 0.4836, 0.7076, 0.4022], ["O", 0.1813, 0.6329, 0.4028], ["Al", 0.5294, 0.0165, 0.7508], ["Al", 0.7743, 0.0109, 0.4292], ["Al", 0.1471, 0.4603, 0.2978], ["O", 0.454, 0.2654, 0.6956], ["O", 0.4152, 0.9573, 0.3263], ["Hf", 0.8481, 0.0406, 0.7118], ["O", 0.1429, 0.8455, 0.744], ["Al", 0.1468, 0.2617, 0.6924], ["Al", 0.0741, 0.9422, 0.5315], ["O", 0.8054, 0.6557, 0.7823], ["Al", 0.1872, 0.5508, 0.6342], ["Al", 0.4718, 0.1567, 0.8421], ["O", 0.1364, 0.9551, 0.3967], ["O", 0.73, 0.8675, 0.8043], ["Al", 0.1247, 0.9401, 0.3287], ["Al", 0.0706, 0.1327, 0.5935], ["O", 0.3256, 0.4104, 0.8508], ["O", 0.152, 0.2991, 0.3201], ["Al", 0.289, 0.2629, 0.2938], ["O", 0.2433, 0.2317, 0.4404], ["Hf", 0.904, 0.5433, 0.5504], ["O", 0.2554, 0.7208, 0.6571], ["O", 0.4994, 0.6066, 0.7714], ["O", 0.1945, 0.9068, 0.649], ["Al", 0.8043, 0.3172, 0.3289], ["Al", 0.8597, 0.2832, 0.4804], ["Al", 0.8717, 0.8389, 0.7981], ["O", 0.4341, 0.0154, 0.6903], ["O", 0.7443, 0.4391, 0.347], ["O", 0.9268, 0.9688, 0.5691], ["O", 0.589, 0.8691, 0.2948], ["Al", 0.5893, 0.0814, 0.6523], ["O", 0.6297, 0.5397, 0.4072], ["O", 0.2025, 0.7889, 0.8372], ["O", 0.1853, 0.065, 0.5808], ["Hf", 0.783, 0.5009, 0.4293], ["O", 0.4373, 0.7472, 0.8487], ["O", 0.956, 0.1138, 0.406], ["O", 0.0206, 0.9023, 0.8351], ["O", 0.1318, 0.2596, 0.5408], ["Al", 0.444, 0.1398, 0.3322], ["Hf", 0.7232, 0.8918, 0.5866], ["O", 0.4592, 0.4213, 0.5505], ["H", 0.1291, 0.4944, 0.2094], ["H", 0.2309, 0.3416, 0.2204], ["H", 0.3595, 0.7798, 0.2078], ["H", 0.4295, 0.5281, 0.2191], ["H", 0.4428, 0.034, 0.9242], ["H", 0.1805, 0.7728, 0.8736], ["H", 0.2431, 0.3263, 0.8623], ["H", 0.454, 0.9368, 0.8805]]}, "structure_after_r2scan": {"lattice_angstrom": [[11.0, 0.0, 0.0], [-5.5, 9.526, 0.0], [0.0, 0.0, 25.81]], "sites_fractional": [["Mo", 0.241, 0.6869, 0.0536], ["S", 0.9087, 0.3537, 0.9928], ["S", 0.9082, 0.3547, 0.1138], ["Mo", 0.4086, 0.0215, 0.0537], ["S", 0.0757, 0.688, 0.9925], ["S", 0.0739, 0.6872, 0.1137], ["Mo", 0.2426, 0.1886, 0.0534], ["S", 0.909, 0.8549, 0.9924], ["S", 0.9084, 0.854, 0.1135], ["Mo", 0.4096, 0.5225, 0.0536], ["S", 0.0759, 0.1885, 0.9929], ["S", 0.0755, 0.1877, 0.114], ["Mo", 0.5769, 0.8543, 0.0535], ["S", 0.2418, 0.521, 0.9931], ["S", 0.2422, 0.5213, 0.1142], ["Mo", 0.5753, 0.3547, 0.0529], ["S", 0.2422, 0.022, 0.9928], ["S", 0.2417, 0.0213, 0.1141], ["Mo", 0.742, 0.6878, 0.0526], ["S", 0.4088, 0.3565, 0.993], ["S", 0.4101, 0.3555, 0.1138], ["Mo", 0.9091, 0.0212, 0.0531], ["S", 0.5753, 0.6883, 0.9925], ["S", 0.5775, 0.6886, 0.1138], ["Mo", 0.742, 0.1874, 0.0535], ["S", 0.4087, 0.8526, 0.994], ["S", 0.4099, 0.8542, 0.1134], ["Mo", 0.9082, 0.5208, 0.0528], ["S", 0.5761, 0.1878, 0.9931], ["S", 0.5754, 0.1883, 0.114], ["Mo", 0.0755, 0.8547, 0.0531], ["S", 0.7415, 0.5207, 0.9921], ["S", 0.7418, 0.5213, 0.1133], ["Mo", 0.0753, 0.3545, 0.0536], ["S", 0.7424, 0.0211, 0.9927], ["S", 0.7429, 0.0212, 0.114], ["O", 0.6696, 0.6848, 0.5938], ["O", 0.911, 0.9209, 0.7363], ["O", 0.7169, 0.8859, 0.6592], ["O", 0.2219, 0.9858, 0.4918], ["O", 0.7345, 0.5526, 0.502], ["Al", 0.6257, 0.1671, 0.5579], ["O", 0.1862, 0.5309, 0.7845], ["O", 0.971, 0.9826, 0.3292], ["O", 0.6623, 0.0714, 0.7086], ["O", 0.607, 0.1841, 0.3113], ["Al", 0.5912, 0.0131, 0.3235], ["Al", 0.0327, 0.4197, 0.7398], ["Al", 0.5463, 0.0969, 0.4342], ["Al", 0.3052, 0.4651, 0.7869], ["Al", 0.854, 0.5986, 0.7282], ["Al", 0.5564, 0.7157, 0.8351], ["O", 0.5584, 0.1115, 0.8021], ["Al", 0.61, 0.6927, 0.3892], ["O", 0.2766, 0.8194, 0.2241], ["Al", 0.2595, 0.8424, 0.7017], ["O", 0.0959, 0.4217, 0.2307], ["O", 0.9343, 0.501, 0.7342], ["Al", 0.3596, 0.6937, 0.5435], ["O", 0.268, 0.6194, 0.4852], ["O", 0.479, 0.2665, 0.8873], ["O", 0.7623, 0.8491, 0.4115], ["Al", 0.6181, 0.5337, 0.5532], ["Al", 0.3414, 0.7296, 0.4264], ["Al", 0.3566, 0.2377, 0.7567], ["O", 0.9807, 0.4646, 0.3266], ["Al", 0.0741, 0.1984, 0.4697], ["Al", 0.4835, 0.4119, 0.8619], ["Al", 0.9566, 0.9508, 0.4069], ["O", 0.6566, 0.0513, 0.598], ["O", 0.9969, 0.9998, 0.4753], ["O", 0.5821, 0.5908, 0.8677], ["O", 0.5149, 0.1034, 0.5045], ["O", 0.2861, 0.3167, 0.2295], ["O", 0.4575, 0.6174, 0.224], ["Al", 0.2853, 0.7115, 0.808], ["Al", 0.6043, 0.5433, 0.7633], ["O", 0.5125, 0.1659, 0.6085], ["Al", 0.0393, 0.6344, 0.358], ["Al", 0.9664, 0.1458, 0.3353], ["O", 0.0173, 0.7651, 0.5546], ["O", 0.3623, 0.8306, 0.7566], ["O", 0.5377, 0.7906, 0.5392], ["O", 0.9235, 0.6565, 0.3968], ["O", 0.6294, 0.0259, 0.3928], ["Al", 0.2554, 0.0896, 0.4339], ["Al", 0.0409, 0.9022, 0.6965], ["O", 0.2547, 0.3222, 0.7465], ["O", 0.7307, 0.5013, 0.5993], ["Al", 0.1018, 0.5155, 0.4569], ["O", 0.4411, 0.3185, 0.3207], ["O", 0.501, 0.3768, 0.7931], ["O", 0.1534, 0.09, 0.6956], ["Al", 0.1485, 0.7675, 0.6008], ["O", 0.7703, 0.0941, 0.4858], ["O", 0.7878, 0.3157, 0.5422], ["Al", 0.2825, 0.3819, 0.5702], ["O", 0.2989, 0.8193, 0.5575], ["O", 0.3023, 0.0905, 0.8029], ["O", 0.6701, 0.5345, 0.7015], ["O", 0.2518, 0.0876, 0.3022], ["Al", 0.7406, 0.6311, 0.6442], ["Al", 0.2864, 0.8028, 0.2896], ["O", 0.2865, 0.6361, 0.3031], ["O", 0.9735, 0.2354, 0.7421], ["Al", 0.4804, 0.6882, 0.2848], ["O", 0.7183, 0.2843, 0.4343], ["Al", 0.5874, 0.4719, 0.34], ["O", 0.0479, 0.5695, 0.5957], ["O", 0.4173, 0.9872, 0.8887], ["O", 0.2378, 0.284, 0.6296], ["O", 0.83, 0.1773, 0.3189], ["Al", 0.349, 0.9438, 0.5064], ["Al", 0.1512, 0.9163, 0.8065], ["O", 0.2834, 0.5431, 0.5855], ["O", 0.0213, 0.3326, 0.4606], ["O", 0.9429, 0.505, 0.4771], ["O", 0.4221, 0.1359, 0.4026], ["O", 0.9721, 0.1432, 0.65], ["O", 0.3948, 0.8976, 0.4481], ["O", 0.5781, 0.6247, 0.3228], ["O", 0.1177, 0.7799, 0.3147], ["O", 0.9103, 0.7242, 0.674], ["O", 0.1298, 0.427, 0.6823], ["Hf", 0.315, 0.132, 0.6415], ["O", 0.4671, 0.705, 0.4015], ["O", 0.1634, 0.6278, 0.4015], ["Al", 0.5117, 0.0063, 0.7501], ["Al", 0.7572, 0.0084, 0.4276], ["Al", 0.1315, 0.4595, 0.2957], ["O", 0.4316, 0.2495, 0.6977], ["O", 0.3994, 0.9549, 0.3255], ["Hf", 0.8346, 0.0411, 0.7081], ["O", 0.126, 0.8451, 0.7428], ["Al", 0.1327, 0.2576, 0.6914], ["Al", 0.0579, 0.9395, 0.5299], ["O", 0.7882, 0.6517, 0.7823], ["Al", 0.1706, 0.5467, 0.6338], ["Al", 0.4565, 0.1372, 0.8452], ["O", 0.1195, 0.9535, 0.3951], ["O", 0.7097, 0.8558, 0.8112], ["Al", 0.1076, 0.9374, 0.3271], ["Al", 0.055, 0.1304, 0.592], ["O", 0.3075, 0.3948, 0.8503], ["O", 0.1354, 0.2972, 0.318], ["Al", 0.2723, 0.2596, 0.2922], ["O", 0.2264, 0.2289, 0.4388], ["Hf", 0.8866, 0.5396, 0.5497], ["O", 0.2384, 0.7162, 0.6565], ["O", 0.4801, 0.6018, 0.7747], ["O", 0.1765, 0.901, 0.6482], ["Al", 0.7878, 0.315, 0.3257], ["Al", 0.8418, 0.2792, 0.4802], ["Al", 0.8528, 0.8354, 0.7992], ["O", 0.4174, 0.0051, 0.6898], ["O", 0.7271, 0.4348, 0.346], ["O", 0.9121, 0.966, 0.5677], ["O", 0.5717, 0.8676, 0.2919], ["Al", 0.5712, 0.0766, 0.6516], ["O", 0.6129, 0.5365, 0.4065], ["O", 0.1816, 0.7808, 0.8363], ["O", 0.17, 0.0625, 0.5791], ["Hf", 0.7654, 0.4959, 0.4283], ["O", 0.4158, 0.7407, 0.8512], ["O", 0.9383, 0.1109, 0.404], ["O", 0.0049, 0.8993, 0.8341], ["O", 0.1175, 0.2574, 0.5396], ["Al", 0.4277, 0.1374, 0.3306], ["Hf", 0.7081, 0.8906, 0.5836], ["O", 0.4439, 0.421, 0.5484], ["H", 0.1365, 0.5002, 0.2073], ["H", 0.2137, 0.3378, 0.2192], ["H", 0.3462, 0.8194, 0.2017], ["H", 0.4155, 0.517, 0.2196], ["H", 0.4273, 0.0005, 0.926], ["H", 0.1421, 0.7533, 0.8706], ["H", 0.226, 0.3436, 0.8718], ["H", 0.4318, 0.9078, 0.8788]]}, "definitions": "The barrier for holes is the channel's valence edge less the insulator's, and that for electrons is the insulator's conduction edge less the channel's. By our own rule, the glass's valence edge passes over one filled level for every 20 anions, which in oxides usually puts it 0.2 to 0.7 eV under the highest, and with nitrogen can put it further. Its conduction edge passes over up to as many empty levels that are spread over fewer than ten atoms.", "run_times": ["r²SCAN and HSE06 on the channel in our DFT code, 2 runs (3 to 12 atoms): 8 to 30 s each on 16 vCPUs (AMD EPYC, Intel Xeon).", "melt, quench and vibrations of the glass with PET-MAD, 6 runs (120 atoms): 1,011 to 3,952 s each on 4 vCPUs (AMD EPYC, Intel Xeon).", "r²SCAN relaxation of the glass in our DFT code, 6 runs (120 atoms): 106 to 282 s each on 16 vCPUs (AMD EPYC, Intel Xeon).", "levels of the glass in our DFT code, once with HSE06 and twice with dielectric-dependent PBE0, 6 runs (120 atoms): 231 to 403 s each on 16 vCPUs (AMD EPYC, Intel Xeon).", "melt and quench of the film with PET-MAD, 16 runs (142 atoms): 1,057 to 2,315 s each on 4 vCPUs (AMD EPYC, Intel Xeon).", "relaxation of the sheet on the film with PET-MAD and D3, 16 runs (178 atoms): 327 to 498 s each on 4 vCPUs (Intel Xeon).", "r²SCAN+rVV10 relaxation of the stack in our DFT code, 16 runs (178 atoms): 44 to 148 s each on 16 vCPUs (AMD EPYC, Intel Xeon)."]}